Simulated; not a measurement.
{"formula": "CaSb2Te4", "space_group": "R-3m", "property": "Seebeck coefficient against doping and temperature", "of": {"carriers": "electrons"}, "method": {"name": "Boltzmann equation at a constant relaxation time, on HSE06's bands with spin–orbit coupling, as our own script fitted them to its levels and r²SCAN's", "program": "The DFT code and BoltzTraP2 26.3.1", "known_error": "In our tests on 16 doped crystals with gaps under 1 eV in r²SCAN, it missed 66 measured coefficients by 20 μV/K in the median, and nine in ten by under 70. Our checks add no k-points between the lines that a note describes, so a value can occasionally be off by several times what they show, above all where many bands cross near an edge, as in a supercell."}, "notes": ["Each mass is that of one parabolic band with as many electrons and the same conductivity or Seebeck coefficient. Those are of the electrons alone, and count the undoped crystal's own among them.", "The values without an axis are for grains of all orientations side by side.", "While one sign of carrier conducts, the coefficient depends on how the relaxation time changes with energy, and not on its length. The second set of values has scattering in proportion to the density of states, which in doped crystals missed measurements by more, nearly always falling short, and sometimes had the wrong sign.", "Doping only moves the Fermi level in the static crystal's bands, which is crude at 10²¹ per cm³. Phonon drag and polarons are left out, and whether the crystal can be so doped or so heated isn't calculated.", "The remaining notes are on the crystal's structure and ground state.", "The ground state's two gaps alone don't show whether spin–orbit coupling has inverted the bands.", "Without spin–orbit coupling, a narrow gap in r²SCAN+rVV10 of a compound of Sb, Te, Hg or Tl can be too wide as well as too narrow.", "With spin–orbit coupling a gap in r²SCAN+rVV10 is usually too narrow, unless the bands are inverted, so it needn't be nearer the real one than the gap without."], "caution": "Some of these results are doubtful; see the notes after them.", "structure": {"cell": {"a": 4.341, "c": 42.361}, "sites": [["Ca", "3a", 0, 0, 0], ["Sb", "6c", 0, 0, 0.4254], ["Te", "6c", 0, 0, 0.1309], ["Te", "6c", 0, 0, 0.2885]], "relaxed_in": "r²SCAN+rVV10", "starting_structure": "a calculated one, made by putting other elements into a structure from the Materials Project or the Crystallography Open Database and relaxing it with the learned potential PET-OMat"}, "values": {"net_doping_per_cm3": [1e+18, 1e+19, 1e+20, 1e+21], "seebeck_coefficient_microvolt_per_K": {"300 K": [-291, -129, -48, null], "600 K": [-407, -228, -104, null], "900 K": [-242, -300, -159, null]}, "seebeck_coefficient_with_scattering_by_density_of_states_microvolt_per_K": {"300 K": [-221, -59, 8, null], "600 K": [-318, -134, -6, null], "900 K": [-256, -194, -42, null]}, "seebeck_coefficient_by_axis_microvolt_per_K": {"a": {"300 K": [-291, -130, -47, null], "600 K": [-408, -228, -102, null], "900 K": [-253, -299, -156, null]}, "c": {"300 K": [-286, -118, -65, null], "600 K": [-392, -220, -134, null], "900 K": [-102, -309, -198, null]}}, "conductivity_over_relaxation_time_1e18_per_ohm_m_s": {"300 K": [0.16, 1.3, 6.6, null], "600 K": [0.11, 0.98, 6.1, null], "900 K": [0.17, 0.74, 5.4, null]}, "conductivity_over_relaxation_time_by_axis_1e18_per_ohm_m_s": {"a": {"300 K": [0.22, 1.9, 9.5, null], "600 K": [0.15, 1.4, 8.6, null], "900 K": [0.23, 1.0, 7.6, null]}, "c": {"300 K": [0.031, 0.25, 0.85, null], "600 K": [0.02, 0.17, 1.0, null], "900 K": [0.038, 0.14, 1.0, null]}}, "undoped_seebeck_coefficient_microvolt_per_K": {"300 K": -294, "600 K": -164, "900 K": -109}, "undoped_seebeck_coefficient_with_scattering_by_density_of_states_microvolt_per_K": {"300 K": -496, "600 K": -304, "900 K": -206}, "undoped_seebeck_coefficient_by_axis_microvolt_per_K": {"a": {"300 K": -350, "600 K": -189, "900 K": -126}, "c": {"300 K": 203, "600 K": 102, "900 K": 70}}, "undoped_conductivity_over_relaxation_time_1e18_per_ohm_m_s": {"300 K": 2.7e-05, "600 K": 0.014, "900 K": 0.14}, "undoped_conductivity_over_relaxation_time_by_axis_1e18_per_ohm_m_s": {"a": {"300 K": 3.7e-05, "600 K": 0.019, "900 K": 0.19}, "c": {"300 K": 8.2e-06, "600 K": 0.0036, "900 K": 0.036}}, "undoped_carriers_of_each_sign_per_cm3": {"300 K": 110000000000000.0, "600 K": 8.3e+16, "900 K": 1.2e+18}, "fermi_level_above_the_conduction_band_bottom_eV": {"300 K": [-0.02, 0.06, 0.21, null], "600 K": [-0.12, 0.01, 0.19, null], "900 K": [-0.2, -0.07, 0.15, null]}, "conductivity_mass_in_electron_masses": {"300 K": [0.18, 0.21, 0.42, null], "600 K": [0.26, 0.29, 0.47, null], "900 K": [0.37, 0.39, 0.52, null]}, "seebeck_mass_in_electron_masses": {"300 K": [0.2, 0.23, 0.35, null], "600 K": [0.27, 0.28, 0.41, null], "900 K": [0.35, 0.37, 0.48, null]}, "highest_power_factor_over_relaxation_time_1e10_W_per_m_K2_s": {"300 K": 2.8, "600 K": 9.2, "900 K": 20}, "doping_at_that_power_factor_per_cm3": {"300 K": 5e+20, "600 K": 5e+20, "900 K": 1e+21}, "seebeck_coefficient_at_that_power_factor_microvolt_per_K": {"300 K": -38, "600 K": -67, "900 K": -79}, "with_a_coefficient_of_at_least_100_microvolt_per_K": {"highest_power_factor_over_relaxation_time_1e10_W_per_m_K2_s": {"300 K": 2.2, "600 K": 6.6, "900 K": 18}, "doping_at_that_power_factor_per_cm3": {"300 K": 1e+19, "600 K": 1e+20, "900 K": 5e+20}, "seebeck_coefficient_at_that_power_factor_microvolt_per_K": {"300 K": -125, "600 K": -101, "900 K": -101}}, "gap_of_these_bands_eV": 0.53}, "ground_state": {"method": "r²SCAN+rVV10", "program": "dft", "energy_above_hull_meV_per_atom": 39, "magnetic_order": "none"}, "notes_on_the_results": {"notes": ["The bands are r²SCAN's, corrected by a fit to HSE06's own levels at 40 k-points. Near the edges the fit misses a point that is left out of it by about 2 meV, on average.", "The bands have a gap of 0.53 eV, against a gap of 0.35 eV in r²SCAN with spin–orbit coupling. HSE06 was made self-consistent on a thin k-mesh, which can widen a narrow gap by about 0.05 eV.", "The sums count the calculated bands' states within 1.2 eV of the band edges, with BoltzTraP2's limit on the Fermi function's argument (fd._FD_XMAX) set to 60. For the second set, our script finds the mean squared velocity at each energy in bins of 0.005 meV, on up to eight randomly shifted k-meshes.", "BoltzTraP2 interpolated the bands from 530 k-points that symmetry leaves distinct, and misses further points near the edges by about 1 meV. The crystal's lattice planes lie up to 14.1 Å apart, so each k-point near a band edge was put on a line of 16 across the zone, at right angles to those planes. As a check, the sums were repeated with lines of half as many, and with a Fourier series that is smoother from one line to the next, each time with other random shifts. That changes the given tables of Seebeck coefficients and conductivities by 2% or less, with a coefficient's size taken as at least 86 μV/K and at most 500.", "The undoped crystal's own electrons and holes change the coefficient by 10 μV/K or more up to 10¹⁸ per cm³ at 900 K, and the second set's often at heavier doping and lower temperature too. Those values hang on the gap, and on giving electrons and holes the same relaxation time.", "The undoped values hang on the gap, and the coefficient above all on the assumption that electrons and holes have the same relaxation time. At 300 and 600 K they hold only for a perfect crystal, since a real one's defects can outnumber so few carriers.", "A null Seebeck coefficient at one doping is where the Fermi level would lie over 0.5 eV beyond the gap, which wasn't calculated.", "The highest power factor is sought among the dopings of 10¹⁷ to 10²¹ per cm³ that give the coefficient the carriers' own sign, and leave the Fermi level within 0.5 eV of the gap. At 900 K it is still rising at one of those limits. At 300, 600 and 900 K its coefficient is under 100 μV/K in size, so the carriers' own conduction of heat would leave a poor thermoelectric."]}, "run_times": {"this_property": ["r²SCAN single point, 2 runs (7 atoms): 5 s (196 k-points) and 7 s (49 k-points) on 4 vCPUs.", "r²SCAN single point with band energies, 2 runs (7 atoms, 98 k-points): 4 s (bands at 3 k-points) and 18 s (bands at 88 k-points) on 4 vCPUs.", "r²SCAN+SOC single point with band energies, 8 runs (7 atoms, 100 k-points): from 7 s (bands at 20 k-points) to 44 s (bands at 111 k-points) on 16 vCPUs, summing to 2.7 min.", "r²SCAN+SOC single point with band energies (7 atoms, 100 k-points, bands at 4 k-points): 11 s on 4 vCPUs (Intel Xeon 6975P-C).", "Gaussian-process model of a hybrid's correction to the bands, 3 runs: 1 s each on 4 vCPUs (Intel Xeon), summing to 3 s.", "HSE06+SOC single point with band energies, 2 runs (7 atoms, 16 k-points, light settings): 3.0 min (bands at 20 k-points) and 3.5 min (bands at 16 k-points) on 16 vCPUs.", "BoltzTraP2, band interpolation and Boltzmann transport, 3 runs (7 atoms, 9 bands): from 30 s to 36 s (both of those: 530 irreducible k-points) on 4 vCPUs (Intel Xeon), summing to 97 s.", "Together these used 2.6 vCPU-hours."]}}